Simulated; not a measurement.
{"material": "Sc₃Si₅ on ZnO(10-10)", "family": "contacts to zinc oxide and gallium oxide", "design": {"semiconductor": "ZnO", "face": "(10-10)", "contact": "Sc3Si5"}, "name": "Sc₃Si₅ on ZnO(10-10)", "semiconductor": "ZnO", "semiconductor_face": "(10-10)", "contact": "Sc3Si5", "contact_structure": "AlB₂ type with ordered vacancies", "contact_space_group": "P-62m", "spin": "none, so any magnetic order is left out", "terminating_element": null, "segregated_element": null, "method": "Periodic cells of alternating semiconductor and contact, each with two interfaces and its own orientation of the contact, which takes the strain. The learned potential PET-MAD chose each cell's endings and arrangement. Our DFT code then relaxed all but the semiconductor's middle in r²SCAN (PAW, 480 eV). A barrier joins r²SCAN's Fermi level to the bulk's HSE06 band edges through the electrostatic potential in that middle, with spin–orbit coupling in the valence edge. It and the interface energy are means of the cell's two interfaces. The interface energy is against the bulk semiconductor and the strained contact, whose strain energy is the learned potential's, at the chemical potentials given, which are in the middle of any range that is left free, and against the pure element for any added atoms. That with no reservoir has each cell at the potentials that favour it least, of those that the two crystals allow. A relaxation has settled once its forces are under 0.12 eV/Å and the next step promises under 0.03 eV, or once they are under 0.35 eV/Å and two steps have gained under 0.03 eV.", "check_against_measurements": {"summary": "This method failed its comparison with measurements on such contacts. Against published electron barriers of 28 contacts on ZnO and β-Ga₂O₃, it was 0.57 eV off (root mean square), and 0.28 eV too low on average. The difference between two contacts was 0.75 eV off, which is worse than the 0.25 eV of predicting none, as it makes barriers vary with the metal far more than measured ones do. Compounds and interface energies are unchecked. That comparison came before the search was made to favour stoichiometric faces, and a rerun of most of its cases was still worse than predicting none. The calculated gaps of ZnO and β-Ga₂O₃ are only 2.50 and 4.19 eV, against a measured 3.35 (as quoted in Allen's thesis, University of Canterbury, 2008) and 4.88 (as quoted by Mock et al., Physical Review B 96, 245205, 2017), so hole barriers are probably too low. So these values are this method's, and aren't known to be a real contact's.", "properties": {}}, "notes": ["every interface is clean and at 0 K; the search lets the outer 3 to 4 Å of each crystal mix, which for a reactive metal can take up most or all of the contact, as that may be only 11 Å thick", "the search is short and can miss the lowest arrangement, and the barriers have no image lowering or band bending", "the k-mesh is shifted to leave out the zone's centre, so states at a band's very edge aren't sampled; a negative barrier means that the Fermi level lies in the band, and its size is rough", "VASP supplied the band edges' small steps from the k-mesh to the true extrema, and the spin–orbit shift", "in choosing the cells, any more or less O than a stoichiometric face has was priced at whichever end of the semiconductor's range of chemical potentials favours it least"], "caution": "Some of these results are doubtful; see the notes after them.", "electron_barrier_eV": -0.45, "hole_barrier_eV": 2.95, "hse06_band_gap_eV": 2.5, "interface_energy_J_per_m2": -3.82, "interface_energy_with_no_reservoir_J_per_m2": -0.89, "values_are": "means over the cells", "cells_without_a_result": 0, "barrier_standard_error_eV": 0.3, "barrier_standard_error_is": "from the difference between a cell's two interfaces", "chemical_potentials_against_the_elements_eV": {"Zn": -1.64, "O": -1.64, "Sc": -0.86, "Si": -0.51}, "cells": [{"contact_face": "(0001)", "contact_strains_percent": [2.8, -4.2], "area_angstrom2": 33.8, "formula": "O35Sc12Si15Zn29", "electron_barrier_eV": -0.45, "hole_barrier_eV": 2.95, "interface_energy_J_per_m2": -3.82, "rough_electron_barriers_at_the_semiconductors_upper_and_lower_faces_from_the_field_in_its_middle_eV": [-0.15, -0.75], "k_mesh": [6, 6, 1], "largest_force_eV_per_angstrom": 0.107, "relaxation_settled": true, "thickest_mixed_layer_angstrom": 2.6, "contact_atoms": 27, "contact_atoms_over_3.6_angstrom_from_the_semiconductors": 11, "structure_from_the_learned_potential": {"lattice_angstrom": [[3.239, 5.226, 0.0], [-3.239, 5.226, 0.0], [0.398, 1.039, 36.424]], "species": ["Si", "Si", "Si", "Si", "Si", "O", "Sc", "Sc", "Sc", "O", "O", "O", "O", "Zn", "Zn", "O", "O", "Zn", "Zn", "O", "O", "Zn", "Zn", "Zn", "O", "Zn", "O", "Zn", "O", "Zn", "O", "Zn", "O", "Zn", "O", "Zn", "O", "Zn", "O", "Zn", "O", "Zn", "O", "Zn", "O", "Zn", "O", "Zn", "O", "Zn", "O", "Zn", "O", "Zn", "O", "Zn", "Zn", "O", "O", "Zn", "O", "O", "Zn", "O", "Zn", "Zn", "O", "O", "O", "Sc", "Sc", "O", "Sc", "Si", "O", "Zn", "Si", "Si", "Si", "Si", "Sc", "Sc", "Sc", "Si", "Si", "Si", "Si", "Si", "Sc", "Sc", "Sc"], "cartesian_positions_angstrom": [[1.268, 5.67, -13.936], [-1.112, 7.026, -13.815], [-1.0, 4.337, -13.834], [-0.208, 9.293, -13.723], [-0.249, 2.082, -13.668], [-0.135, 9.388, -11.985], [0.801, 7.326, -11.807], [0.937, 3.915, -11.779], [-1.823, 5.465, -10.969], [0.196, 5.57, -10.836], [-1.674, 7.741, -10.359], [-1.591, 3.228, -10.293], [0.119, 0.297, -9.37], [-0.186, 8.614, -9.397], [-0.16, 2.297, -9.316], [-0.009, 3.101, -7.528], [-0.026, 8.46, -7.473], [-3.209, 5.232, -7.399], [0.014, 4.986, -7.182], [1.614, 5.816, -6.56], [-1.576, 5.811, -6.532], [1.56, 7.79, -6.544], [-1.594, 7.78, -6.53], [1.626, 5.214, -4.607], [1.614, 3.24, -4.71], [-1.624, 5.203, -4.594], [-1.618, 3.23, -4.716], [0.0, 2.62, -3.74], [0.0, 0.64, -3.74], [0.0, 7.846, -3.74], [0.0, 5.866, -3.74], [0.0, 0.008, -1.87], [0.0, 8.479, -1.87], [0.0, 5.233, -1.87], [0.0, 3.253, -1.87], [1.619, 2.62, -0.935], [-1.619, 5.866, -0.935], [-1.619, 2.62, -0.935], [1.619, 5.866, -0.935], [-1.619, 5.233, 0.935], [-1.619, 3.253, 0.935], [1.619, 5.233, 0.935], [1.619, 3.253, 0.935], [0.0, 7.846, 1.87], [0.0, 5.866, 1.87], [0.0, 2.62, 1.87], [0.0, 0.64, 1.87], [0.0, 5.233, 3.74], [0.0, 3.253, 3.74], [0.0, 0.008, 3.74], [0.0, 8.479, 3.74], [-1.613, 2.622, 4.642], [1.62, 5.868, 4.681], [1.613, 2.603, 4.633], [-1.621, 5.852, 4.704], [1.637, 5.194, 6.502], [-1.638, 5.217, 6.553], [-1.593, 3.239, 6.542], [1.6, 3.218, 6.532], [0.009, 7.766, 7.326], [0.022, 5.791, 7.485], [-0.026, 0.638, 7.517], [-0.001, 2.624, 7.487], [-0.04, 8.372, 9.184], [3.122, 5.231, 9.349], [0.11, 5.298, 9.356], [0.062, 3.254, 9.471], [-1.621, 5.643, 10.248], [1.604, 6.13, 10.427], [-1.572, 7.672, 10.484], [-1.749, 3.072, 10.569], [-0.306, 8.897, 11.563], [2.011, 5.291, 12.356], [0.081, 2.759, 12.814], [0.205, 6.092, 13.1], [-1.279, 4.676, 13.201], [0.059, 6.678, 14.669], [1.667, 3.212, 14.67], [-3.051, 4.921, 14.762], [-0.706, 1.9, 14.868], [1.078, 8.455, 16.77], [-1.925, 6.579, 16.742], [1.319, 5.105, 16.717], [0.188, 6.745, 18.76], [-3.088, 4.953, 18.735], [1.775, 3.216, 18.609], [-0.673, 1.92, 18.667], [-0.661, 4.56, 18.604], [1.276, 8.563, 20.681], [-2.018, 6.692, 20.617], [1.26, 4.894, 20.628]]}, "structure_relaxed_in_r2scan": {"lattice_angstrom": [[3.239, 5.226, 0.0], [-3.239, 5.226, 0.0], [0.392, 1.032, 36.435]], "species": ["Si", "Si", "Si", "Si", "Si", "O", "Sc", "Sc", "Sc", "O", "O", "O", "O", "Zn", "Zn", "O", "O", "Zn", "Zn", "O", "O", "Zn", "Zn", "Zn", "O", "Zn", "O", "Zn", "O", "Zn", "O", "Zn", "O", "Zn", "O", "Zn", "O", "Zn", "O", "Zn", "O", "Zn", "O", "Zn", "O", "Zn", "O", "Zn", "O", "Zn", "O", "Zn", "O", "Zn", "O", "Zn", "Zn", "O", "O", "Zn", "O", "O", "Zn", "O", "Zn", "Zn", "O", "O", "O", "Sc", "Sc", "O", "Sc", "Si", "O", "Zn", "Si", "Si", "Si", "Si", "Sc", "Sc", "Sc", "Si", "Si", "Si", "Si", "Si", "Sc", "Sc", "Sc"], "cartesian_positions_angstrom": [[1.255, 5.664, -13.933], [-1.112, 7.043, -13.811], [-1.028, 4.287, -13.867], [-0.2, 9.28, -13.676], [-0.251, 2.06, -13.696], [-0.169, 9.416, -11.946], [0.812, 7.316, -11.803], [0.911, 3.912, -11.765], [-1.824, 5.489, -11.002], [0.184, 5.581, -10.841], [-1.672, 7.753, -10.349], [-1.57, 3.225, -10.3], [0.128, 0.295, -9.384], [-0.17, 8.64, -9.424], [-0.152, 2.292, -9.318], [-0.01, 3.111, -7.531], [-0.026, 8.463, -7.494], [-3.201, 5.236, -7.416], [0.017, 5.008, -7.244], [1.613, 5.821, -6.572], [-1.566, 5.818, -6.538], [1.561, 7.799, -6.552], [-1.594, 7.79, -6.539], [1.626, 5.22, -4.634], [1.615, 3.243, -4.7], [-1.623, 5.208, -4.618], [-1.62, 3.233, -4.706], [0.0, 2.62, -3.74], [0.0, 0.64, -3.74], [0.0, 7.846, -3.74], [0.0, 5.866, -3.74], [0.0, 0.008, -1.87], [0.0, 8.479, -1.87], [0.0, 5.233, -1.87], [0.0, 3.253, -1.87], [1.619, 2.62, -0.935], [-1.619, 5.866, -0.935], [-1.619, 2.62, -0.935], [1.619, 5.866, -0.935], [-1.619, 5.233, 0.935], [-1.619, 3.253, 0.935], [1.619, 5.233, 0.935], [1.619, 3.253, 0.935], [0.0, 7.846, 1.87], [0.0, 5.866, 1.87], [0.0, 2.62, 1.87], [0.0, 0.64, 1.87], [0.0, 5.233, 3.74], [0.0, 3.253, 3.74], [0.0, 0.008, 3.74], [0.0, 8.479, 3.74], [-1.612, 2.617, 4.652], [1.621, 5.861, 4.683], [1.612, 2.6, 4.644], [-1.622, 5.847, 4.703], [1.641, 5.185, 6.519], [-1.646, 5.208, 6.565], [-1.594, 3.229, 6.542], [1.596, 3.208, 6.533], [0.007, 7.752, 7.34], [0.018, 5.778, 7.479], [-0.025, 0.623, 7.538], [-0.003, 2.609, 7.508], [-0.034, 8.366, 9.176], [3.141, 5.202, 9.394], [0.082, 5.28, 9.363], [0.038, 3.251, 9.457], [-1.616, 5.699, 10.25], [1.585, 6.083, 10.404], [-1.579, 7.709, 10.495], [-1.75, 2.963, 10.582], [-0.268, 8.934, 11.539], [1.998, 5.266, 12.405], [0.071, 2.8, 12.781], [0.198, 6.14, 13.081], [-1.307, 4.751, 13.036], [0.07, 6.677, 14.663], [1.721, 3.255, 14.71], [-2.99, 4.981, 14.721], [-0.644, 1.994, 14.888], [1.012, 8.442, 16.779], [-1.893, 6.556, 16.783], [1.33, 5.127, 16.755], [0.189, 6.744, 18.758], [-3.071, 4.952, 18.747], [1.787, 3.234, 18.615], [-0.678, 1.92, 18.669], [-0.688, 4.567, 18.595], [1.254, 8.522, 20.666], [-1.992, 6.694, 20.6], [1.26, 4.913, 20.633]]}}], "notes_on_the_results": {"notes": ["in cell 1 one or more of the contact's atoms have at least four O neighbours, as in their oxide, which the mixed layer's thickness can miss; the barrier is that of this reacted interface", "in cell 1 the two interfaces together hold much more O than the semiconductor's formula gives, as the search could add and remove atoms; a real contact with less O to draw on could have another barrier", "at electron barriers under 0.37 eV the Fermi level is inside r²SCAN's own conduction band, whose electrons may hold the barrier up", "in its cell the two crystals have mixed, so the interface isn't abrupt: the barrier there is that of the mixed layer found, and not of the contact's own crystal and face, and the interface energy includes the heat of that reaction, as far as this thin cell and short search let it go", "the search could add or remove atoms at the chemical potentials given, as if from a reservoir, and the interface energy includes what that gained; had the two crystals been their only source, with pure elements left over, the same cells would give −0.89 J/m², or less if those elements reacted in turn"]}, "run_times": ["structure search with the learned potential PET-MAD (91 atoms): 535 s on 16 vCPUs (AMD EPYC).", "r²SCAN relaxation in our DFT code (91 atoms): 37 s on 16 vCPUs (AMD EPYC).", "r²SCAN single point in our DFT code (91 atoms): 196 s on 16 vCPUs (AMD EPYC)."]}